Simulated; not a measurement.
{"formula": "Th3Co3Sb4", "space_group": "I-43d", "property": "magnetocrystalline anisotropy and orbital moments", "method": {"name": "r²SCAN with spin–orbit coupling, by second variation with a local stand-in for r²SCAN's exchange–correlation kernel in the spins' response", "program": "dft", "known_error": "We haven't tested its orbital moments against measurements."}, "notes": ["Orbital moments are means over a site's atoms, within atomic spheres, in second variation, and positive where parallel to the atom's spin.", "The finest k-mesh has 125 points, with 240 empty bands and a smearing of 0.1 eV.", "The remaining notes are on the crystal's structure and ground state.", "r²SCAN puts the magnetic metals Cr, Fe and Co too low in energy beside many of their compounds, so one that has been made can seem unstable, most of all where that element is among its competing phases.", "r²SCAN can give a metal moments that are too large, or that the real one lacks, and can choose the wrong order."], "structure": {"cell": {"a": 9.637}, "sites": [["Th", "12a", 0.375, 0, 0.25], ["Co", "12b", 0.875, 0, 0.25], ["Sb", "16c", 0.0768, 0.0768, 0.0768]], "relaxed_in": "r²SCAN", "starting_structure": "a measured one from the Crystallography Open Database"}, "values": {"anisotropy_constant_MJ_per_m3": null, "spin_magnetisation_T": 0.16, "orbital_moments_μB": {"spins along a": {"Th": -0.014, "Co": 0.09}}}, "ground_state": {"method": "r²SCAN", "program": "dft", "energy_above_hull_meV_per_atom": 67, "magnetic_order": "ferromagnetic"}, "notes_on_the_results": {"notes": ["Spin–orbit coupling is added to the collinear state by second variation. In r²SCAN the spin moments within atomic spheres are Th −0.08, Co 1.08, Sb 0.05 μB.", "The crystal and its order are cubic, so to second order in the coupling no direction is favoured. The fourth-order constant that is left isn't calculated. In a metal it is usually some hundredths of a MJ/m³, but can be much more where an atom has a large orbital moment."]}, "run_times": {"this_property": ["r²SCAN single point with force-theorem magnetic anisotropy (20 atoms, 5×5×5 k-mesh, spin-polarised): 2.5 min on 16 vCPUs (AMD EPYC)."]}}